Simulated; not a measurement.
{"material": "amorphous SiO₂/largely crystalline HfO₂ with an oxide layer of 50% Ba and 50% Po", "family": "dipole layers between amorphous silica and largely crystalline hafnia", "design": {"dopant": "Ba", "codopant": "Po", "share": 50}, "added_cations_1e14_per_cm2": {"Ba": 3.63, "Po": 3.63}, "method": "Learned potentials made this structure. NEP89 quenched the two films, and PET-MAD relaxed them, and then, with every mass set to 25 u, melted the middle of the stack at 5000 K, held it at 3200 K for 4.5 ps, cooled it to 1400 K in 9 ps and then to 100 K, and relaxed it. r²SCAN at 500 eV (PAW, Γ point, dipole correction) then relaxed it for up to 12 steps, towards 0.12 eV/Å. Atoms tagged 0 stayed where the potentials put them, and those tagged 2 moved as one body. The undoped stacks' and crystalline oxides' values were calculated beforehand in the DFT code, with the same PAW files. A threshold shift is the vacuum step of a blank, which is the same stack with a layer of HfO₂, less this stack's.", "check_against_measurements": "This method missed its check: for six elements, differences between mean shifts were 0.32 V off, where 0.25 was allowed and predicting no change gives 0.44. That supports a large change's direction, and not its size. The other quantities are unchecked. No measured shift was compared for Ba. No measured shift was compared for Po.", "limits": "There is no silicon channel, gate metal or fixed charge, and the layer was put at the interface by hand. The potentials have no explicit long-range electrostatics. PET-MAD's energies favour large dipoles more than r²SCAN's do, so it probably exaggerates differences between layers. The slab's free faces can set its gap. The melt's height is fixed by an assumed volume for each oxide, which the added thickness mostly repeats.", "note": "This is one small glass. Its step scatters from glass to glass by 0.6 to 1.2 V, depending on the layer, so only the mean of many is a prediction. A state's shares are as the DFT code divides it among the atoms, and another division would give other shares.", "zero_of_the_shifts": "The blank only adds HfO₂ to HfO₂, which should shift nothing, yet its vacuum step lies 0.26 ± 0.05 V from that of the stack with no layer, for an unknown cause. So the zero of these shifts is unsure by about that much, and those from the blank were mostly more negative than the measured ones.", "threshold_shift_of_all_cells_V": {"mean": -1.152, "standard_error": 0.073, "cells": 127, "mean_from_the_stack_with_no_layer": -0.888}, "r2SCAN": {"vacuum_step_hafnia_less_silica_eV": -1.697, "slab_gap_eV": 3.158, "highest_filled_state_shares": {"O": 0.89, "Si": 0.02, "Hf": 0.01, "Po": 0.07, "Ba": 0.01}, "lowest_empty_state_shares": {"O": 0.45, "Si": 0.02, "Hf": 0.03, "Po": 0.47, "Ba": 0.04}, "threshold_shift_V": 0.126, "largest_force_left_eV_per_angstrom": 1.245, "dopants": {"Ba": {"effective_coordination_number": 6.4, "oxygen_bond_angstrom": 2.703, "share_of_its_oxygens_on_Si": 0.32, "share_of_its_oxygens_on_Hf": 0.72}, "Po": {"effective_coordination_number": 3.82, "oxygen_bond_angstrom": 2.099, "share_of_its_oxygens_on_Si": 0.29, "share_of_its_oxygens_on_Hf": 0.57}}, "Si_O_Si_bridges": 44, "oxygens_on_one_Si": 9, "O_O_bonds": 0}, "structure_from_the_learned_potentials": {"cell_angstrom": [10.5, 10.5, 30.0], "elements": "O Si Si O O Si Si O O Si O O O O O O Si Si O O O O O Si O O O O O Si O O Si Si Si O O O O O Si O Si O O Si O Si O O O O O O Si Si Si O Si O Si O O O O O Si Si Si O O O O O O O Hf O O Hf Hf O Hf O Hf O O Hf O O O Hf O O Hf O Hf O O Hf O O O O Hf O O O Hf Hf O O O Hf O Hf O Hf O O O Hf O Hf O Hf O O O Hf O O Hf O O Hf O Hf O O O Hf O O O O Po O O Po O Po Ba Po O Ba O Ba O O O O Ba O", "tags": "01110110100100100000110011110000010110001101001101000110001101001101100012212112121121211212222111121122221221122221211121122112121112212211212211111111111111111111", "positions_angstrom": [[3.617, 1.126, 7.585], [3.58, 1.451, 11.717], [6.624, 0.528, 11.454], [7.622, 0.746, 10.188], [2.63, 7.328, 5.759], [7.094, 5.914, 11.86], [5.922, 3.147, 11.953], [6.095, 4.151, 5.996], [7.165, 7.141, 12.951], [1.507, 3.139, 6.381], [9.418, 0.23, 6.213], [1.926, 7.966, 10.286], [2.141, 4.634, 6.142], [0.182, 6.115, 6.204], [6.204, 3.09, 10.373], [10.441, 2.784, 6.049], [6.279, 2.517, 6.186], [1.749, 6.162, 6.535], [7.219, 9.412, 7.064], [8.988, 1.961, 8.135], [5.014, 0.493, 11.289], [7.174, 9.666, 12.185], [2.459, 2.173, 5.485], [8.832, 9.543, 7.165], [6.499, 4.554, 12.577], [4.423, 7.898, 11.523], [8.569, 5.615, 11.247], [1.269, 7.626, 12.842], [9.32, 8.074, 6.769], [2.61, 7.685, 8.854], [4.846, 8.746, 6.526], [6.202, 2.205, 7.785], [6.778, 5.261, 6.986], [7.784, 8.635, 13.328], [9.443, 6.507, 7.141], [10.245, 1.335, 10.364], [6.819, 1.861, 12.481], [1.699, 2.822, 7.976], [9.465, 6.393, 8.772], [7.808, 2.2, 5.734], [0.041, 8.573, 12.243], [6.158, 6.265, 10.616], [3.26, 8.761, 6.302], [9.812, 7.897, 10.952], [5.09, 1.649, 5.469], [9.194, 1.832, 6.511], [3.164, 1.582, 10.066], [0.462, 1.197, 11.833], [9.324, 9.931, 8.664], [4.172, 0.045, 15.987], [3.969, 6.852, 9.168], [2.619, 8.9, 7.78], [6.53, 4.688, 8.486], [0.502, 10.084, 12.087], [3.394, 1.102, 14.909], [3.077, 2.262, 8.612], [6.088, 8.315, 7.432], [6.265, 6.781, 6.941], [9.718, 6.39, 10.359], [4.341, 2.894, 12.194], [3.602, 1.123, 5.954], [4.324, 2.39, 15.24], [8.343, 5.433, 6.642], [1.749, 6.509, 8.142], [9.386, 8.573, 13.386], [10.044, 2.005, 12.913], [5.746, 3.326, 8.863], [9.041, 0.885, 9.375], [5.146, 7.444, 10.161], [5.972, 8.356, 9.064], [3.092, 10.142, 5.452], [4.138, 3.494, 8.713], [6.606, 1.35, 18.66], [0.214, 7.917, 22.525], [0.262, 9.668, 24.479], [3.617, 8.111, 19.542], [1.628, 9.666, 23.004], [2.038, 6.26, 17.18], [10.15, 5.53, 15.217], [6.877, 2.66, 23.023], [5.428, 7.766, 20.278], [5.466, 0.914, 22.535], [8.143, 2.808, 19.106], [1.377, 1.304, 18.52], [9.469, 4.41, 24.115], [9.41, 6.259, 20.539], [8.321, 9.664, 24.545], [10.467, 4.6, 20.429], [3.612, 0.576, 13.378], [7.988, 4.409, 22.736], [5.5, 6.6, 15.848], [6.877, 6.16, 23.023], [3.064, 9.664, 24.539], [8.323, 6.164, 24.545], [1.628, 2.665, 23.002], [6.789, 2.612, 20.872], [10.34, 8.053, 20.476], [0.731, 7.642, 18.775], [1.622, 4.476, 19.15], [6.88, 9.662, 23.018], [1.265, 9.744, 20.854], [1.493, 2.485, 20.876], [5.507, 2.66, 24.495], [5.462, 4.409, 22.536], [1.627, 6.166, 23.004], [2.743, 7.917, 22.721], [6.504, 6.159, 20.959], [7.992, 7.912, 22.731], [9.467, 7.912, 24.115], [5.572, 4.403, 20.416], [6.695, 4.219, 18.772], [5.463, 7.905, 22.536], [8.322, 2.659, 24.548], [9.469, 0.913, 24.114], [5.508, 6.158, 24.495], [0.326, 1.884, 16.707], [0.212, 4.415, 22.523], [2.739, 2.719, 19.192], [9.422, 1.494, 18.267], [6.411, 7.643, 18.507], [0.264, 2.666, 24.48], [0.118, 0.913, 20.291], [9.7, 0.293, 15.856], [4.21, 4.414, 24.117], [5.506, 9.662, 24.486], [0.099, 5.523, 17.153], [1.449, 6.251, 20.937], [2.746, 0.914, 22.719], [6.148, 9.636, 20.703], [4.21, 7.913, 24.117], [4.266, 5.647, 19.649], [4.054, 3.194, 17.703], [5.463, 1.045, 20.32], [2.741, 4.418, 22.721], [0.263, 6.164, 24.481], [5.13, 1.616, 17.068], [0.216, 0.92, 22.523], [4.212, 0.912, 24.115], [8.844, 6.878, 17.11], [9.478, 4.364, 18.518], [7.994, 0.912, 22.728], [2.463, 6.432, 19.185], [3.065, 2.665, 24.531], [3.065, 6.167, 24.536], [1.888, 1.199, 15.546], [6.971, 1.474, 16.124], [8.33, 1.13, 14.629], [0.978, 3.727, 16.659], [4.101, 0.806, 18.805], [6.919, 6.104, 17.229], [1.947, 1.75, 12.058], [2.25, 6.317, 11.614], [8.137, 9.632, 17.674], [10.179, 4.223, 13.658], [0.546, 5.532, 10.771], [4.735, 8.663, 13.979], [9.417, 2.856, 15.278], [2.437, 9.531, 17.795], [9.442, 2.736, 20.62], [4.241, 2.778, 20.529], [1.633, 4.759, 13.318], [9.343, 9.75, 20.019], [3.362, 4.715, 15.564], [7.225, 9.233, 14.707]]}, "structure_after_r2SCAN": {"cell_angstrom": [10.5, 10.5, 30.0], "elements": "O Si Si O O Si Si O O Si O O O O O O Si Si O O O O O Si O O O O O Si O O Si Si Si O O O O O Si O Si O O Si O Si O O O O O O Si Si Si O Si O Si O O O O O Si Si Si O O O O O O O Hf O O Hf Hf O Hf O Hf O O Hf O O O Hf O O Hf O Hf O O Hf O O O O Hf O O O Hf Hf O O O Hf O Hf O Hf O O O Hf O Hf O Hf O O O Hf O O Hf O O Hf O Hf O O O Hf O O O O Po O O Po O Po Ba Po O Ba O Ba O O O O Ba O", "tags": "01110110100100100000110011110000010110001101001101000110001101001101100012212112121121211212222111121122221221122221211121122112121112212211212211111111111111111111", "positions_angstrom": [[3.617, 1.126, 7.585], [3.527, 1.528, 11.641], [6.58, 0.533, 11.412], [7.65, 0.733, 10.209], [2.63, 7.328, 5.759], [7.148, 5.906, 11.842], [5.918, 3.165, 11.923], [6.095, 4.151, 5.996], [7.282, 7.138, 12.909], [1.507, 3.139, 6.381], [9.418, 0.23, 6.213], [1.919, 8.028, 10.255], [2.141, 4.634, 6.142], [0.182, 6.115, 6.204], [6.249, 3.094, 10.356], [10.441, 2.784, 6.049], [6.279, 2.517, 6.186], [1.749, 6.162, 6.535], [7.219, 9.412, 7.064], [8.988, 1.961, 8.135], [4.994, 0.572, 11.181], [7.037, 9.664, 12.195], [2.459, 2.173, 5.485], [8.832, 9.543, 7.165], [6.512, 4.559, 12.559], [4.452, 7.906, 11.505], [8.632, 5.555, 11.265], [1.274, 7.725, 12.812], [9.32, 8.074, 6.769], [2.61, 7.685, 8.854], [4.846, 8.746, 6.526], [6.202, 2.205, 7.785], [6.778, 5.261, 6.986], [7.797, 8.659, 13.298], [9.443, 6.507, 7.141], [10.249, 1.394, 10.319], [6.779, 1.857, 12.466], [1.699, 2.822, 7.976], [9.465, 6.393, 8.772], [7.808, 2.2, 5.734], [0.082, 8.66, 12.162], [6.213, 6.278, 10.604], [3.26, 8.761, 6.302], [9.812, 7.885, 10.945], [5.09, 1.649, 5.469], [9.194, 1.832, 6.511], [3.07, 1.547, 10.037], [0.477, 1.245, 11.776], [9.324, 9.931, 8.664], [4.089, 0.202, 15.746], [3.969, 6.852, 9.168], [2.619, 8.9, 7.78], [6.53, 4.688, 8.486], [0.668, 10.123, 11.92], [3.33, 1.243, 14.657], [3.077, 2.262, 8.612], [6.088, 8.315, 7.432], [6.265, 6.781, 6.941], [9.754, 6.371, 10.356], [4.324, 2.958, 12.085], [3.602, 1.123, 5.954], [4.306, 2.504, 14.909], [8.343, 5.433, 6.642], [1.749, 6.509, 8.142], [9.402, 8.849, 13.274], [9.996, 1.916, 12.891], [5.746, 3.326, 8.863], [9.048, 0.888, 9.367], [5.166, 7.431, 10.15], [5.972, 8.356, 9.064], [3.092, 10.142, 5.452], [4.138, 3.494, 8.713], [6.65, 1.698, 18.28], [0.338, 8.21, 22.083], [0.387, 9.961, 24.038], [3.716, 8.35, 19.076], [1.753, 9.959, 22.563], [2.071, 6.568, 16.69], [9.804, 5.938, 14.873], [7.002, 2.952, 22.581], [5.519, 8.039, 19.84], [5.59, 1.207, 22.093], [8.214, 3.11, 18.71], [1.405, 1.691, 18.122], [9.594, 4.704, 23.673], [9.552, 6.464, 20.099], [8.446, 9.957, 24.103], [10.645, 4.814, 19.977], [3.528, 0.605, 13.176], [8.113, 4.702, 22.294], [5.514, 6.736, 15.653], [7.002, 6.454, 22.581], [3.188, 9.957, 24.097], [8.448, 6.457, 24.103], [1.753, 2.958, 22.56], [6.895, 2.935, 20.436], [10.418, 8.267, 20.063], [0.861, 7.884, 18.387], [1.716, 4.698, 18.533], [7.005, 9.954, 22.577], [1.381, 10.056, 20.384], [1.564, 2.857, 20.452], [5.632, 2.953, 24.054], [5.586, 4.702, 22.095], [1.752, 6.459, 22.563], [2.868, 8.21, 22.279], [6.597, 6.447, 20.524], [8.116, 8.204, 22.29], [9.592, 8.206, 23.673], [5.67, 4.705, 19.986], [6.856, 4.624, 18.333], [5.588, 8.198, 22.094], [8.446, 2.952, 24.106], [9.594, 1.206, 23.672], [5.632, 6.451, 24.054], [0.26, 2.169, 16.39], [0.336, 4.708, 22.081], [2.882, 2.976, 18.829], [9.453, 1.687, 17.985], [6.507, 7.796, 18.081], [0.389, 2.959, 24.038], [0.168, 1.184, 19.896], [9.827, 0.517, 15.636], [4.335, 4.707, 23.675], [5.631, 9.955, 24.044], [0.105, 5.959, 16.753], [1.613, 6.449, 20.47], [2.87, 1.207, 22.277], [6.242, 9.908, 20.217], [4.335, 8.206, 23.675], [4.334, 5.874, 19.207], [4.231, 3.425, 17.35], [5.537, 1.336, 19.937], [2.866, 4.711, 22.279], [0.388, 6.457, 24.039], [5.173, 1.778, 16.707], [0.341, 1.212, 22.081], [4.336, 1.206, 23.674], [9.092, 7.267, 16.965], [9.649, 4.563, 18.018], [8.119, 1.205, 22.286], [2.586, 6.67, 18.704], [3.189, 2.958, 24.09], [3.189, 6.46, 24.094], [1.849, 1.447, 15.291], [6.916, 1.444, 15.742], [8.43, 1.177, 14.342], [0.863, 4.049, 15.727], [4.129, 1.064, 18.492], [7.081, 6.339, 16.825], [1.896, 1.967, 12.027], [2.291, 6.424, 11.581], [8.135, 9.859, 17.378], [10.486, 4.352, 13.797], [0.605, 5.561, 10.779], [4.759, 8.728, 13.925], [9.159, 3.004, 15.112], [2.341, 9.832, 17.503], [9.522, 3.041, 20.215], [4.348, 3.07, 20.179], [1.817, 5.092, 13.351], [9.415, 10.001, 19.711], [3.657, 4.957, 15.327], [7.25, 9.144, 14.711]]}, "run_times": ["melt and quench of 2 cells with the learned potential PET-MAD, 64 runs (164 atoms): 2,503 to 6,316 s each on 4 vCPUs (AMD EPYC, Intel Xeon).", "r²SCAN relaxation, 127 runs (164 atoms): 469 to 2,619 s each on 16 vCPUs (AMD EPYC, Intel Xeon).", "HSE06 single point, 4 runs (164 atoms): 750 to 1,124 s each on 16 vCPUs (AMD EPYC, Intel Xeon)."]}